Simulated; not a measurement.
{"formula": "KBOF2", "space_group": "P2_1/c", "property": "point defect", "of": {"defect": "interstitial F"}, "method": {"name": "r²SCAN supercell at one k-point, searched from several starting structures in PBEsol, corrected for its size, and set against HSE06's band edges", "program": "VASP 6.6.1, with our DFT code for the band edges and the permittivity, and pydefect 0.10.1 for the correction"}, "notes": ["Charges from +1 to −1 were calculated, in a supercell of 120 atoms whose images lie 11.9 Å apart. There, at one mean-value k-point, away from Γ, VASP relaxed nine defect structures with PBEsol, and then, with r²SCAN, the best at each charge that the defect held. A relaxation stops, often at its first step in the second functional, once it is predicted to gain under 4 meV more in the first or 8 meV in the second, and that gain is counted. One that runs out of steps may have up to 50 meV left. The size correction (after Kumagai and Oba) uses a static permittivity of 4.8 to 5.6 by axis.", "Each charge's spin was chosen at a k-point that splits degenerate levels, and in PBEsol unless another came close there, so a higher one may be the true one. Only its likeliest places were calculated, so a lower one may have been missed. Only the nearest neighbours are listed, so longer bonds may be left out.", "The remaining notes are on the crystal's structure and ground state.", "The gap in r²SCAN is typically 20 to 30% too narrow, by our tests."], "caution": "Some of these results are doubtful; see the notes after them.", "structure": {"cell": {"a": 9.732, "b": 6.919, "c": 15.077, "beta": 128.7}, "sites": [["K", "4e", 0.1039, 0.0928, 0.431], ["K", "4e", 0.2852, 0.5664, 0.5823], ["K", "4e", 0.347, 0.7163, 0.8527], ["B", "4e", 0.0844, 0.1476, 0.1762], ["B", "4e", 0.2859, 0.1079, 0.6913], ["B", "4e", 0.346, 0.2332, 0.8654], ["O", "4e", 0.1414, 0.2386, 0.6256], ["O", "4e", 0.1999, 0.1392, 0.2967], ["O", "4e", 0.3576, 0.0828, 0.8062], ["F", "4e", 0.051, 0.549, 0.6313], ["F", "4e", 0.0896, 0.7152, 0.3665], ["F", "4e", 0.2292, 0.5818, 0.1357], ["F", "4e", 0.3431, 0.1514, 0.9531], ["F", "4e", 0.421, 0.1662, 0.6827], ["F", "4e", 0.4902, 0.6547, 0.0692]], "relaxed_in": "r²SCAN", "starting_structure": "a measured one from the Crystallography Open Database"}, "values": {"stable_charges": null, "transition_levels": null, "formation_energy_with_fermi_level_at_valence_band_top_eV": null, "formation_energy_with_fermi_level_in_mid_gap_eV": null}, "ground_state": {"method": "r²SCAN", "program": "our DFT code", "energy_above_hull_meV_per_atom": 0, "magnetic_order": "none"}, "notes_on_the_results": {"notes": ["The band edges are HSE06's, by our DFT code, 8.1 eV apart. Aligned by the mean electrostatic potential, HSE06's valence-band top lies 0.93 eV below r²SCAN's, and its conduction-band bottom 0.23 eV above r²SCAN's, whose gap is 6.96 eV with the supercell's settings. Unless it is said below, a deep level stays put while those edges move, so its depth changes by that edge's shift.", "The defect's levels aren't settled, since at a charge of +1 a run didn't finish or didn't settle.", "The study goes on without counting those runs of the defect, so none of the numbers below is settled. As the Fermi level rises through the gap, the defect's charge goes from +1 to 0, then −1. (+1/0) lies 1.11 eV above the valence-band top and 7.00 eV below the conduction-band bottom. (0/−1) lies 2.37 eV above the valence-band top and 5.74 eV below the conduction-band bottom. A missing state could only deepen the acceptor level.", "At a charge of −1, it has 3 K at 2.46 to 2.76 Å, 4 F at 2.60 to 2.68 Å, 3 O at 2.72 to 2.88 Å and 3 B at 2.77 to 2.80 Å. At a charge of 0, with one unpaired electron and 88% of the atoms' spin on one F and one O, it has 1 O at 2.08 Å, 1 K at 2.46 Å, 1 B at 2.54 Å and 1 F at 2.54 Å. At a charge of +1, it has 1 O at 1.47 Å.", "Formation energy, not settled: 1.39 eV with the Fermi level in mid-gap (1.97 eV at the valence-band top and −2.66 eV at the conduction-band bottom), under the conditions of growth that favour the defect most, with a chemical potential, counted from the element at 0 K, of −2.83 eV for F, in equilibrium with O₂ gas at 1000 K and 1 bar and solid KBF₄ from the Materials Project. Under the conditions that favour it least, it costs 1.79 eV more. Where the energy is below zero, the defect would form until it had moved the Fermi level.", "At a charge of 0 the defect can capture an electron from the conduction-band bottom, which frees 5.74 eV. Its luminescence isn't settled, since its levels aren't, so these numbers are only for information. The atoms then move, by 8.7 amu^½ Å in mass-weighted distance, and give 2.33 eV to phonons, so the emission peaks at 3.42 eV. Of that relaxation, 0.54 eV is the correction for the cell's size, mostly for the ions' polarisation beyond it. The motion and its forces are only those within the cell. By the forces that set off that motion, the phonons' mean energy is 78 meV, and so the Huang–Rhys factor is 30. That makes the band 1.00 eV wide at half its height in the cold, and 1.05 eV at 300 K. The two states' parabolas cross 1.3 eV up, which is the classical barrier to capture without light. Any error in HSE06's gap passes into these energies.", "At a charge of +1 at least one starting structure didn't settle, or rearranged the whole cell, and is left out."], "on_the_method": {"known_error": "This sort of defect wasn't checked systematically, but donors' levels deeper than 0.1 eV were 0.4 eV from measured ones on average, and anion vacancies' 0.6 eV; formation energies were 0.5 eV off for Schottky and Frenkel pairs, nearly all in halides, and a like calculation of neutral oxygen vacancies was 0.8 eV off."}}, "run_times": {"this_property": ["Our DFT code, r²SCAN single point (60 atoms, 12 k-points): 32 s on 4 vCPUs (Intel Xeon Platinum 8375C).", "Our DFT code, HSE06 single point (60 atoms, 8 k-points): 3.5 min on 32 vCPUs (Intel Xeon).", "Our DFT code, r²SCAN single point with band energies (60 atoms, 45 k-points, bands at 4 k-points): 18 s on 16 vCPUs (Intel Xeon).", "Our DFT code, r²SCAN DFPT Γ-point phonons, permittivity and Born charges with their ground state (60 atoms, 12 k-points, further k-points of its own for the field's response): 9 s on one H100 GPU.", "pydefect, finite-size charge corrections, 10 runs: 2 to 3 s each on 4 vCPUs, summing to 23 s.", "Its runs, timed or not, include those on the perfect crystal, and any on an element, but not those behind its hull of competing phases."]}}